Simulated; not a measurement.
{"formula": "AlWO4", "space_group": "C2/m", "property": "relaxed structure and formation energy", "method": {"name": "r²SCAN+U (U = 3 eV on W)", "program": "dft", "known_error": "On oxides and halides with a U in our tests, it missed measured formation enthalpies by 0.03 eV per atom and volumes by 1% on average."}, "notes": ["A learned potential took the relaxation's first steps, and DFT finished it. No distortion of lower symmetry was looked for, except any that an order of spins or orbitals brings, so the crystal may be unstable against one.", "The values with spin–orbit coupling rest on a further run, with no atom moved. All the others leave it out.", "The hull is built from a list of measured and predicted phases of these elements, in the same method. Most of those were relaxed by a learned potential and then loosely by DFT, which in a few left the potential's cell as it was.", "The energies of the metals with a U, and of O₂, F₂ and Cl₂, each have a shift that is fitted to measured formation enthalpies.", "A label such as O1 counts that element's sites, in the structure's order.", "The formation energy is relative to fcc Al, W's fitted energy and O₂'s fitted energy.", "The formation energy isn't corrected for spin–orbit coupling.", "In our tests on oxides, the gap in r²SCAN with a U missed measured ones by 0.5 eV on average, and was about as often too wide as too narrow."], "caution": "Some of these results are doubtful; see the notes after them.", "values": {"formation_energy_eV_per_atom": -2.673, "energy_above_hull_meV_per_atom": 0, "band_gap_eV": 2.09, "gap_is_direct": false, "least_direct_gap_eV": 2.11, "density_g_per_cm3": 7.67, "volume_Å3_per_atom": 9.91, "magnetic_order": "none", "band_gap_with_spin_orbit_eV": 2.04, "least_direct_gap_with_spin_orbit_eV": 2.05, "dimensions_of_bonding": 3, "is_polar": false, "nearest_neighbours_Å": {"Al–O": 1.89, "W–O": 1.91}, "neighbours": {"Al": "6 O (1 at 1.89, 2 at 1.90 and 3 at 1.91 Å) [AlO₆ octahedron, angles 82 to 100°]", "W": "6 O (2 at 1.91, 2 at 1.98 and 2 at 2.03 Å) and 1 W at 2.61 Å [WO₆ octahedron, angles 79 to 97°]", "O1": "1 Al at 1.89 Å and 2 W at 2.03 Å", "O2": "1 Al at 1.91 Å and 2 W at 1.98 Å", "O3": "2 Al at 1.90 and 1.91 Å and 1 W at 1.91 Å"}, "shortest_distances_of_other_pairs_Å": {"Al–Al": 2.87, "Al–W": 3.45}, "lowest_mixture_of_other_formulas": [{"formula": "Al2O3", "space_group": "R-3c", "share_of_atoms": 0.417, "formation_energy_eV_per_atom": -3.397, "structure_is_from": "the Materials Project"}, {"formula": "W17O47", "space_group": "P2/m", "share_of_atoms": 0.41, "formation_energy_eV_per_atom": -2.182, "structure_is_from": "the Materials Project"}, {"formula": "WO2", "space_group": "P4_2/mnm", "share_of_atoms": 0.173, "formation_energy_eV_per_atom": -1.988, "structure_is_from": "the Materials Project"}], "energy_above_that_mixture_meV_per_atom": -18}, "measured": ["Measured at an unlisted temperature: a = 9.069 Å, b = 5.705 Å, c = 4.541 Å and β = 92.29° (Doumerc et al., Journal of Solid State Chemistry 14, 144, 1975; COD 1544388). The relaxed volume is 1.3% larger. In the measured cell, the relaxed fractional coordinates put every atom within 0.03 Å of its measured place.", "Measured: density 7.69 g/cm³ (single crystal).", "Measured: volume 9.78 Å³/atom (diffraction)."], "structure": {"cell": {"a": 9.114, "b": 5.726, "c": 4.562, "beta": 92.34}, "sites": [["Al", "4i", 0.2393, 0, 0.5108], ["W", "4g", 0, 0.2721, 0], ["O", "4i", 0.0973, 0, 0.8007], ["O", "4i", 0.385, 0, 0.2221], ["O", "8j", 0.1506, 0.2544, 0.3027]], "relaxed_in": "r²SCAN+U (U = 3 eV on W)", "before_relaxation": {"source": "a measured one from the Crystallography Open Database", "space_group": "C2/m", "cell": {"a": 9.069, "b": 5.705, "c": 4.541, "beta": 92.29}, "sites": [["Al", "4i", 0.241, 0, 0.5142], ["W", "4g", 0, 0.2716, 0], ["O", "4i", 0.0977, 0, 0.8025], ["O", "4i", 0.3859, 0, 0.2209], ["O", "8j", 0.1504, 0.2551, 0.3012]]}}, "notes_on_the_results": {"notes": ["Two compounds that might be among its lowest competing phases, W₈O₂₁ (from the Materials Project, space group Pbam, with 116 atoms in its primitive cell) and W₂₅O₇₃ (from the Materials Project, space group P2/c, with 196 atoms in its primitive cell), went uncalculated, so the energy above the hull may be too low.", "Another structure of this formula, one from the Materials Project in space group Cmmm, lies 7 meV per atom above the crystal.", "The relaxed crystal is itself among the listed phases, one from the Materials Project, and the Materials Project or the COD lists a sample in its space group.", "No lower state came from starting with parallel spins.", "Occupations of the d shells' natural orbitals, out of 1 for each spin, with U = 3 eV on W: W, 0.61, 0.38, 0.34, 0.29, 0.27 in both spins.", "The band gap is indirect, from a point near k = (0.83, 0.17, −0.17) to a point near k = (0, 0.24, 0.5). The least direct gap lies at the zone-boundary point k = (0, 0, 0.5). Here k is in the reciprocal axes of the conventional cell."]}, "run_times": {"relaxation_and_ground_state": ["r²SCAN+U single point, 3 runs (12 atoms): from 4 s (50 k-points) to 22 s (80 k-points, spin-polarised) on 4 vCPUs (AMD EPYC), summing to 40 s.", "r²SCAN+U relaxation (12 atoms, 80 k-points, 6 steps): 28 s on 4 vCPUs (AMD EPYC).", "r²SCAN+U single point with band energies, 2 runs (12 atoms, 320 k-points): 5 s (bands at 119 k-points) and 5 s (bands at 48 k-points) on 16 vCPUs (AMD EPYC).", "r²SCAN+U+SOC single point with band energies (12 atoms, 50 k-points, bands at 12 k-points): 20 s on 16 vCPUs (Intel Xeon).", "Together these used 13 vCPU-minutes."]}}